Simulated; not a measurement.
{"formula": "BaZn2Ge2", "space_group": "I4/mmm", "property": "electric field gradients and quadrupole couplings", "method": {"name": "r²SCAN", "program": "dft", "known_error": "In our tests on 74 crystals, 83 quadrupole couplings of various elements lay typically 10% from the measured ones, and within 25% four times in five, though small ones can be far off."}, "notes": ["The gradients are for atoms at rest. Vzz is the tensor's principal value of largest size. A coupling is the size of eQVzz/h, for the isotope's tabulated quadrupole moment Q (Stone, IAEA, INDC(NDS)-0833, 2021)."], "caution": "Some of these results are doubtful; see the notes after them.", "structure": {"cell": {"a": 4.547, "c": 10.449}, "sites": [["Ba", "2a", 0, 0, 0], ["Zn", "4d", 0, 0.5, 0.25], ["Ge", "4e", 0, 0, 0.3763]], "relaxed_in": "r²SCAN", "starting_structure": "a calculated one from the Materials Project"}, "values": {"sites": {"Ba": {"Vzz_1e21_V_per_m2": 5.1, "asymmetry": 0.0, "isotope": "137Ba", "quadrupole_coupling_size_MHz": 29.1, "highest_NQR_line_MHz": 14.6}, "Zn": {"Vzz_1e21_V_per_m2": -1.81, "asymmetry": 0.0, "Vzz_axis": "along c", "isotope": "67Zn", "quadrupole_coupling_size_MHz": 5.34, "highest_NQR_line_MHz": 1.6}, "Ge": {"Vzz_1e21_V_per_m2": 8.06, "asymmetry": 0.0, "isotope": "73Ge", "quadrupole_coupling_size_MHz": 38.2, "highest_NQR_line_MHz": 6.37}}}, "ground_state": {"method": "r²SCAN", "program": "dft", "energy_above_hull_meV_per_atom": 0, "magnetic_order": "none"}, "notes_on_the_results": {"notes": ["At Ba and Ge, a coarser mesh of k-points may change the gradient by up to a quarter, or by 0.04 × 10²¹ V/m² where it is small.", "The remaining notes are on the crystal's structure and ground state.", "Learned potentials relaxed some other structures of this formula and put them higher, and DFT didn't calculate them, so one may still be lower."]}, "run_times": {"this_property": ["r²SCAN single point with electric field gradients, 2 runs (5 atoms): 14 s (1,728 k-points) and 27 s (3,888 k-points) on 4 vCPUs (AMD EPYC)."]}}